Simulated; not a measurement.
{"material": "amorphous Si₈₄Ca₉B₇ oxide", "family": "silicate glasses and oxynitrides", "design": {"base": "Si", "second": "Ca", "second_percent": 9, "third": "B", "third_percent": 7, "fourth": null, "fourth_percent": 0, "nitrogen": 0}, "nominal_atomic_percent": {"B": 2.43, "Ca": 3.13, "O": 65.22, "Si": 29.22}, "method": "One cell of this glass, which learned potentials quenched from the melt and DFT then relaxed. One cell's values scatter about the glass's. Springs kept the hot anions from pairing. So fast a quench leaves more disorder than a real glass has, and the composition may really crystallise or unmix. VASP then calculated the cells in r²SCAN+rVV10 at one k-point, without spin. A cell counts as relaxed if no force is over 0.15 eV/Å. A learned potential proposes how the ions follow a strain or a field, and directions in which it slides are pinned. That can leave one cell's modulus a fifth too high. The moduli are Voigt's averages, an upper bound. Neighbours are counted within 1.32 times the cation's usual distance to its three nearest anions, and their means are over the cations. The mean bond length averages each kind of bond's median. The formation energy is from the elements' crystals and molecules, whose runs had their own cutoff and k-meshes, with no correction. The electrons' responses are plain r²SCAN's. The spectrum is of independent electrons on a finer mesh, with the empty bands raised by HSE06's shift. Tauc's line is fitted where α is 30,000 to 200,000 per cm, and no gap is given where it ends well below the cells' lowest transitions. The index is at 633 nm, from ε∞ in a finite field, with that spectrum's dispersion.", "check_against_measurements": {"summary": "Against measurements on dense films and bulk glasses of oxides and oxynitrides, this method's mean error, and its root-mean-square error in a change, were: density 1% low and 5% (45 cases); Young's modulus 18% low and 21% (29 cases); index 1% high and 3% (34 cases); dielectric constant κ 3% low and 37% (76 cases); Tauc gap 13% low and 23% (31 cases, and 1 with no value). Over amorphous materials of all sorts, they were 1% high and 2% for 50 bond lengths, and 1% high and 13% for 53 coordination numbers. No formation energy or thermal conductivity was compared.", "properties": {"density": {"bar": "met", "least_change_taken_as_resolved": "12%"}, "Young's modulus": {"bar": "missed, with an error in a change of 21% (23% among films), against a bar of 11% and 64% for predicting no change", "least_change_taken_as_resolved": "26%"}, "refractive index": {"bar": "missed, with an error in a change of 4.1% among films, against a bar of 3.5% and 19% for predicting no change", "least_change_taken_as_resolved": "7%"}, "dielectric constant κ": {"bar": "missed, with an error in a change of 37% (45% among films), against a bar of 15% and 90% for predicting no change", "least_change_taken_as_resolved": "57%"}, "Tauc gap": {"bar": "missed, with an error in a change of 23%, against a bar of 9% and 39% for predicting no change", "least_change_taken_as_resolved": "26%"}, "mean bond length": {"bar": "missed, with an error in a change of 2.7% among films, against a bar of 2% and 22% for predicting no change", "least_change_taken_as_resolved": "4%"}, "mean coordination number": {"bar": "missed, with an error in a change of 13% (15% among films), against a bar of 10% and 69% for predicting no change", "least_change_taken_as_resolved": "17%"}}}, "atoms_in_the_cell": {"B": 2, "Ca": 3, "O": 64, "Si": 29}, "density_g_per_cm3": 2.417, "youngs_modulus_gpa": 69.842, "mean_coordination": 4.088, "mean_bond_length_angstrom": 1.712, "formation_energy_ev_per_atom": -2.965, "bulk_modulus_gpa": 41.438, "shear_modulus_gpa": 28.645, "failures": [], "structure_from_the_learned_potential": {"cubic_cell_side_angstrom": 11.132, "positions_angstrom": {"B": [[7.154, 9.574, 2.33], [11.02, 10.408, 3.912]], "Ca": [[8.788, 1.384, 4.426], [2.788, 10.503, 6.207], [0.596, 0.842, 9.31]], "O": [[1.998, 4.933, 9.041], [6.503, 8.417, 2.006], [3.39, 2.561, 3.308], [9.677, 9.367, 7.22], [7.693, 1.247, 6.366], [10.447, 8.59, 0.888], [4.16, 3.911, 8.04], [6.514, 8.154, 9.247], [10.551, 9.072, 3.544], [3.33, 2.6, 0.604], [7.345, 6.39, 0.481], [10.641, 0.252, 2.897], [10.358, 8.029, 9.4], [5.29, 4.086, 4.357], [8.465, 9.796, 2.104], [5.284, 1.267, 10.193], [5.694, 6.973, 6.981], [7.384, 1.344, 0.637], [2.06, 4.712, 1.009], [4.28, 8.746, 10.853], [8.559, 3.015, 8.19], [0.009, 2.519, 1.722], [0.131, 0.335, 0.199], [3.663, 5.981, 3.705], [2.947, 10.946, 10.337], [4.996, 10.212, 8.856], [3.81, 2.406, 5.879], [6.554, 10.182, 10.894], [8.641, 3.267, 2.024], [1.541, 6.848, 2.245], [0.046, 7.26, 7.026], [10.762, 4.976, 2.138], [3.679, 1.135, 8.095], [2.82, 8.33, 3.951], [2.772, 6.417, 6.617], [1.931, 0.842, 2.041], [4.177, 4.769, 10.505], [6.381, 6.055, 2.998], [11.008, 3.455, 8.996], [7.07, 3.853, 11.069], [1.362, 10.384, 4.11], [4.579, 0.729, 1.847], [6.521, 10.528, 3.084], [0.918, 10.679, 7.368], [9.034, 5.081, 9.892], [9.345, 2.612, 10.673], [8.788, 7.272, 2.521], [0.343, 6.392, 11.113], [0.65, 4.824, 6.766], [3.716, 8.793, 6.994], [8.419, 7.16, 7.71], [5.576, 1.453, 4.208], [9.887, 0.781, 7.727], [7.634, 0.748, 9.109], [1.138, 6.389, 4.706], [10.392, 10.91, 5.201], [2.689, 9.569, 1.644], [4.657, 4.542, 1.817], [10.07, 3.146, 4.139], [3.991, 6.63, 8.768], [1.549, 8.704, 10.559], [3.889, 10.572, 3.927], [6.688, 5.644, 9.08], [1.838, 2.684, 7.655]], "Si": [[5.595, 9.209, 9.99], [0.32, 0.932, 1.648], [9.448, 3.595, 9.397], [2.838, 9.471, 0.028], [9.64, 8.671, 2.286], [7.277, 6.975, 1.997], [4.208, 0.361, 9.416], [0.835, 5.693, 1.35], [6.769, 0.611, 10.462], [5.009, 5.231, 3.228], [8.339, 1.426, 7.775], [0.098, 7.956, 10.764], [3.449, 2.607, 7.424], [1.054, 4.045, 8.089], [9.897, 7.902, 7.841], [4.532, 2.674, 4.455], [8.117, 2.782, 0.591], [2.592, 9.765, 3.25], [10.208, 3.505, 2.621], [6.841, 6.988, 8.158], [5.17, 0.202, 3.254], [3.54, 4.198, 0.718], [4.045, 7.295, 7.258], [10.545, 10.678, 6.808], [3.262, 1.69, 1.924], [1.158, 6.303, 6.313], [7.491, 5.29, 10.437], [2.291, 6.846, 3.669], [3.615, 5.104, 9.054]]}}, "structure_relaxed_by_dft": {"cubic_cell_side_angstrom": 11.08, "positions_angstrom": {"B": [[7.144, 9.55, 2.331], [10.973, 10.393, 3.891]], "Ca": [[8.718, 1.378, 4.371], [2.785, 10.489, 6.162], [0.604, 0.85, 9.25]], "O": [[1.997, 4.943, 9.022], [6.471, 8.397, 2.033], [3.356, 2.555, 3.27], [9.61, 9.324, 7.167], [7.649, 1.249, 6.325], [10.416, 8.533, 0.862], [4.151, 3.909, 8.01], [6.506, 8.088, 9.182], [10.551, 9.033, 3.512], [3.331, 2.592, 0.56], [7.251, 6.379, 0.488], [10.58, 0.278, 2.869], [10.308, 7.978, 9.33], [5.229, 4.092, 4.387], [8.454, 9.753, 2.084], [5.277, 1.246, 10.154], [5.67, 6.917, 6.904], [7.345, 1.312, 0.677], [2.074, 4.686, 1.054], [4.277, 8.669, 10.821], [8.504, 3.015, 8.17], [0.012, 2.529, 1.691], [0.104, 0.325, 0.168], [3.642, 5.985, 3.641], [2.94, 10.881, 10.295], [4.979, 10.133, 8.814], [3.723, 2.397, 5.848], [6.549, 10.1, 10.849], [8.59, 3.237, 2.068], [1.507, 6.855, 2.204], [0.047, 7.221, 6.96], [10.701, 4.963, 2.14], [3.696, 1.123, 8.053], [2.742, 8.305, 3.975], [2.761, 6.375, 6.556], [1.921, 0.828, 1.983], [4.179, 4.81, 10.474], [6.369, 6.033, 3.027], [10.944, 3.465, 9.003], [7.002, 3.828, 11.059], [1.367, 10.404, 4.096], [4.573, 0.725, 1.826], [6.537, 10.524, 3.083], [0.915, 10.623, 7.324], [8.961, 5.076, 9.887], [9.279, 2.607, 10.66], [8.761, 7.233, 2.511], [0.341, 6.322, 11.027], [0.65, 4.775, 6.746], [3.712, 8.768, 6.91], [8.386, 7.084, 7.638], [5.54, 1.472, 4.198], [9.846, 0.793, 7.686], [7.62, 0.737, 9.078], [1.117, 6.298, 4.652], [10.316, 10.87, 5.163], [2.675, 9.503, 1.64], [4.682, 4.488, 1.826], [10.062, 3.109, 4.151], [3.973, 6.644, 8.707], [1.559, 8.63, 10.484], [3.89, 10.511, 3.904], [6.623, 5.586, 9.029], [1.835, 2.659, 7.718]], "Si": [[5.587, 9.129, 9.945], [0.306, 0.938, 1.608], [9.382, 3.592, 9.386], [2.834, 9.402, 0.027], [9.625, 8.624, 2.265], [7.239, 6.951, 2.01], [4.203, 0.34, 9.376], [0.827, 5.66, 1.338], [6.759, 0.585, 10.431], [4.993, 5.215, 3.228], [8.295, 1.429, 7.739], [0.106, 7.892, 10.684], [3.435, 2.598, 7.41], [1.045, 4.037, 8.097], [9.844, 7.853, 7.774], [4.475, 2.676, 4.441], [8.054, 2.76, 0.635], [2.572, 9.729, 3.24], [10.171, 3.488, 2.635], [6.81, 6.919, 8.089], [5.162, 0.212, 3.242], [3.554, 4.189, 0.724], [4.032, 7.269, 7.179], [10.487, 10.634, 6.766], [3.249, 1.681, 1.883], [1.148, 6.247, 6.259], [7.407, 5.264, 10.408], [2.256, 6.821, 3.63], [3.615, 5.116, 9.016]]}}, "run_times": ["melt and quench on the learned potential PET-MAD-S 1.6 (with VASP's single points, to correct its pressure), 6 runs (98 to 101 atoms): 6,092 to 7,517 s each on 4 vCPUs (AMD EPYC).", "r²SCAN+rVV10 relaxation in VASP, 6 runs (98 to 101 atoms): 353 to 697 s each on 16 vCPUs (AMD EPYC).", "r²SCAN response to a field in VASP, 4 runs (98 to 101 atoms): 986 to 2,125 s each on 16 vCPUs (AMD EPYC, Intel Xeon).", "r²SCAN+rVV10 force constants in VASP, 4 runs (98 to 101 atoms): 463 to 660 s each on 16 vCPUs (AMD EPYC, Intel Xeon).", "r²SCAN+rVV10 elastic constants in VASP, 6 runs (98 to 101 atoms): 767 to 1,673 s each on 16 vCPUs (AMD EPYC, Intel Xeon).", "HSE06 levels in VASP, 4 runs (98 to 101 atoms): 127 to 193 s each on 16 vCPUs (AMD EPYC, Intel Xeon).", "r²SCAN optical spectrum in VASP, 4 runs (98 to 101 atoms): 477 to 754 s each on 16 vCPUs (AMD EPYC).", "r²SCAN response to a field in VASP (again, by damped steps, as the Born charges had missed their sum rule) (98 atoms): 1,098 s on 16 vCPUs (Intel Xeon)."]}